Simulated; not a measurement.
{"formula": "NaSrFe4As4", "space_group": "Cmmm", "property": "relaxed structure and formation energy", "method": {"name": "r²SCAN", "program": "dft", "known_error": "On magnetic metals in our tests, it missed measured formation enthalpies by 0.08 eV per atom and volumes by 2% on average. Its competing phases and elements may have used any of our builds. Put on one zero, their energies agreed within 0.13 meV per atom in nine of ten, but about one magnetic run in fifty ended in another state."}, "notes": ["A learned potential took the relaxation's first steps, and DFT finished it. No distortion of lower symmetry was looked for, except any that an order of spins or orbitals brings, so the crystal may be unstable against one.", "The hull is built from a list of measured and predicted phases of these elements, in the same method. Most of those were relaxed by a learned potential and then loosely by DFT, which in a few left the potential's cell as it was.", "In our tests the cohesive energies of 22 transition metals missed by 0.4 eV per atom on average, and a compound carries its elements' errors in proportion.", "The states at the Fermi level are averaged over about 0.1 eV.", "A label such as As1 counts that element's sites, in the structure's order.", "Our list of phases has no other structure of this formula, so none was compared.", "r²SCAN puts the magnetic metals Cr, Fe and Co too low in energy beside many of their compounds, so one that has been made can seem unstable, most of all where that element is among its competing phases. In our tests, the formation energies of CoSb, Co₂P, Zr₂Co, HfCo₂, FeGe, FeSi and Cr₃Si lay about 0.1 to 0.2 eV per atom above measured ones, but those of Pt's alloys with Cr or Fe (CrPt₃, FePt, FePt₃ and Fe₃Pt) lay about as far below.", "In square sheets of Fe in tetrahedra, r²SCAN gives moments that are too large, and often a gap. Real crystals with such sheets are mostly metals, with smaller moments or, as in FeSe and LiFeAs, no magnetic order.", "r²SCAN can give a metal moments that are too large, or that the real one lacks, and can choose the wrong order."], "values": {"formation_energy_eV_per_atom": -0.473, "energy_above_hull_meV_per_atom": 1, "cohesive_energy_eV_per_atom": 3.77, "band_gap_eV": 0.0, "states_at_fermi_level_per_eV_per_atom": 0.45, "unenhanced_sommerfeld_coefficient_mJ_per_K2_per_mol_of_atoms": 1.06, "density_g_per_cm3": 5.36, "volume_Å3_per_atom": 19.63, "magnetic_order": "antiferromagnetic", "kind_of_order_is_decided_in_this_method": true, "net_moment_μB_per_formula_unit": 0.0, "dimensions_of_bonding": 3, "is_polar": false, "nearest_neighbours_Å": {"Fe–As": 2.43, "Na–As": 3.19, "Sr–As": 3.25}, "neighbours": {"Na": "8 As (4 at 3.19 and 4 at 3.38 Å) [NaAs₈ cube]", "Sr": "8 As (4 at 3.25 and 4 at 3.32 Å) [SrAs₈ cube]", "Fe": "4 As at 2.43 Å and 4 Fe (1 at 2.54, 1 at 2.81 and 2 at 2.82 Å) [FeAs₄ tetrahedron, angles 106 to 117°]", "As1": "4 Fe at 2.43 Å, 2 Sr at 3.25 Å and 2 Na at 3.38 Å", "As2": "4 Fe at 2.43 Å, 2 Na at 3.19 Å and 2 Sr at 3.32 Å"}, "shortest_distances_of_other_pairs_Å": {"Sr–Fe": 3.77, "Na–Fe": 3.81, "Na–Sr": 3.89}, "lowest_mixture_of_other_formulas": [{"formula": "NaSr2Fe6As6", "space_group": "C2/m", "share_of_atoms": 0.75, "formation_energy_eV_per_atom": -0.529, "structure_is_from": "the Materials Project"}, {"formula": "NaFe2As2", "space_group": "I4/mmm", "share_of_atoms": 0.25, "formation_energy_eV_per_atom": -0.305, "structure_is_from": "our own calculations"}], "energy_above_that_mixture_meV_per_atom": 1}, "structure": {"cell": {"a": 5.646, "b": 13.01, "c": 5.346}, "sites": [["Na", "2a", 0, 0, 0], ["Sr", "2c", 0.5, 0, 0.5], ["Fe", "8m", 0.25, 0.25, 0.2627], ["As", "4i", 0, 0.3575, 0], ["As", "4j", 0, 0.1339, 0.5]], "relaxed_in": "r²SCAN", "before_relaxation": {"source": "a calculated one, made by putting other elements into a structure from the Materials Project or the Crystallography Open Database and relaxing it with the learned potential PET-OMat", "space_group": "Cmmm", "cell": {"a": 5.387, "b": 12.632, "c": 5.389}, "sites": [["Na", "2a", 0, 0, 0], ["Sr", "2c", 0.5, 0, 0.5], ["Fe", "8m", 0.25, 0.25, 0.2506], ["As", "4i", 0, 0.359, 0], ["As", "4j", 0, 0.1403, 0.5]]}}, "notes_on_the_results": {"notes": ["Through its 8 As, Na shares faces with 4 Sr, edges with 4 Na and 8 Fe, and corners with 16 Fe. Through its 8 As, Sr shares faces with 4 Na, edges with 4 Sr and 8 Fe, and corners with 16 Fe. Through its 4 As, Fe shares edges with 2 Na, 2 Sr and 4 Fe, and corners with 4 Na, 4 Sr and 4 Fe (Fe–As–Fe 103 to 110°).", "The formation energy is relative to bcc Na, fcc Sr (ferromagnetic in r²SCAN, unlike the real metal; the moments lower that metal by about 8 meV per Sr atom), ferromagnetic bcc Fe and black As (not its usual form)."]}, "run_times": {"relaxation_and_ground_state": ["The learned potential PET-OMat, first guess at the structure, which DFT may not use (10 atoms): 11 s on 4 vCPUs (AMD EPYC).", "r²SCAN single point, 10 runs (10 atoms): from 7 s (160 k-points, light settings) to 62 s (480 k-points, spin-polarised) on 4 vCPUs, summing to 3.0 min.", "r²SCAN single point, 23 runs (spin-polarised): from 5 s (20 atoms, 80 k-points, light settings) to 62 s (20 atoms, 320 k-points) on 16 vCPUs, summing to 5.0 min.", "r²SCAN relaxation, 6 runs: from 11 s (10 atoms, 200 k-points, 2 steps) to 3.0 min (20 atoms, 135 k-points, spin-polarised, 6 steps) on 4 vCPUs, summing to 6.1 min.", "r²SCAN relaxation, 4 runs (spin-polarised): from 15 s to 40 s (both of those: 20 atoms, 120 k-points, 6 steps) on 16 vCPUs, summing to 1.7 min.", "r²SCAN single point (20 atoms, 80 k-points, spin-polarised, light settings): 51 s on 16 vCPUs (Intel Xeon).", "r²SCAN single point (10 atoms, 160 k-points, spin-polarised, light settings): 27 s on 4 vCPUs (AMD EPYC).", "r²SCAN single point with band energies (20 atoms, 240 k-points, bands at 118 k-points, spin-polarised): 74 s on 16 vCPUs (Intel Xeon).", "Together these used 3.0 vCPU-hours."]}}